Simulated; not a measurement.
{"formula": "DyAs", "space_group": "Fm-3m", "property": "relaxed structure and ground state", "method": {"name": "PBE0", "program": "our DFT code", "in_general": "The crystal is relaxed with density functional theory in our DFT code, a plane-wave PAW code, using PBE0, a hybrid functional with a quarter of exact exchange, with spin. DFT starts from a learned potential's guess (PET-MAD or PET-OMat) where that lies near the starting structure, and from the starting structure too where the guess goes far. A few collinear magnetic orders are tried wherever a moment survives, and the relaxation keeps the starting symmetry unless such an order lowers it. All this is at 0 K, for perfectly ordered crystals, without zero-point energy, spin–orbit coupling, a Hubbard U or long-range dispersion forces. Here r²SCAN relaxes each crystal first and searches its magnetic orders. PBE0 then relaxes it again on a coarser k-mesh, and its energy is corrected to the usual mesh by the change that r²SCAN shows between the two. In HSE06, where we tested it, that leaves an error of about 2 meV per atom in an insulator, and up to 20 in a metal. Where both functionals give a crystal no moments and a gap of over 0.15 eV, and r²SCAN shows that the coarser mesh displaces its structure, that is corrected in the same way.", "caveats": ["Holding 4f in the core can leave false steps in formation energy against La and Lu, which keep it in the valence. We haven't measured them in PBE0. A frozen 4f shell overstates the lanthanides' contraction. In our r²SCAN tests against measured cells, insulators' volumes were typically 2% too large with Pr or Nd and 1 to 2% too small with Dy to Tm, against 0.5% too large with Y, La or Lu.", "Our PAW files hold the 4f electrons of Dy in the core, as those of a trivalent ion, so its 4f moments and levels are left out unless a method treats that shell by name."]}, "notes": ["Dy is calculated as trivalent, with its 4f electrons held in the core, so their moment and levels are left out. Its PAW file is pslibrary's, regenerated by Quantum ESPRESSO 7.5's atomic code with an added f projector that was set by agreement with VASP.", "Holding 4f in the core can leave false steps in formation energy against La and Lu, which keep it in the valence. We haven't measured them in PBE0. A frozen 4f shell overstates the lanthanides' contraction. In our r²SCAN tests against measured cells, insulators' volumes were typically 2% too large with Pr or Nd and 1 to 2% too small with Dy to Tm, against 0.5% too large with Y, La or Lu.", "PBE0 began from r²SCAN's result, and ran on a coarser k-mesh. Its energy is corrected to the usual mesh by the change that r²SCAN shows between the two, which in a metal leaves it uncertain by 5 to 20 meV per atom."], "structure": {"cell": {"a": 5.805}, "sites": [["Dy", "4a", 0, 0, 0], ["As", "4b", 0.5, 0.5, 0.5]], "relaxed_in": "PBE0", "starting_structure": "a measured one from the Crystallography Open Database", "before_relaxation": {"space_group": "Fm-3m", "cell": {"a": 5.78}, "sites": [["Dy", "4a", 0, 0, 0], ["As", "4b", 0.5, 0.5, 0.5]]}}, "values": {"volume_Å3_per_atom": 24.45, "density_g_per_cm3": 8.06, "band_gap_eV": 0.0, "magnetic_order_without_4f_moments": "none"}, "measured": ["Measured at an unlisted temperature: a = 5.780 Å (Wyckoff, Crystal Structures, volume 1, 1963; COD 9008623). The relaxed volume is 1.3% larger."], "notes_on_the_results": {"notes": ["Relaxed DyAs: space group Fm-3m, 2 atoms in the primitive cell, 24.45 Å³ per atom, 8.06 g/cm³", "Neighbours: Dy has 6 As at 2.90 Å [DyAs₆ octahedron]. As has 6 Dy at 2.90 Å.", "Formation energy: −1.777 eV per atom, from hcp Dy (space group P6_3/mmc, with weak antiferromagnetic 5d moments in PBE0) and grey As (space group R-3m).", "Magnetism: no moments. Dy's 4f moment is left out, since its 4f electrons are held in the core. No lower state with moments came from a search in r²SCAN.", "r²SCAN had relaxed the crystal to 24.42 Å³ per atom.", "Band gap (PBE0): none, so it is a metal."]}, "run_times": {"this_calculation": ["Our DFT code, r²SCAN single point, 6 runs (2 atoms): from 2 s (10×10×10 k-mesh, light settings) to 8 s (10×10×10 k-mesh, spin-polarised, light settings) on 4 vCPUs (Intel Xeon), summing to 28 s.", "Our DFT code, r²SCAN relaxation, 2 runs (2 atoms, 4 steps): 13 s (12×12×12 k-mesh) and 16 s (16×16×16 k-mesh) on 4 vCPUs (Intel Xeon).", "Our DFT code, PBE0 relaxation (2 atoms, 1,024 k-points, 4 steps): 4.2 min on 16 vCPUs (Intel Xeon).", "Together these used 72 vCPU-minutes."]}}